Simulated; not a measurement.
{"formula": "YSc3", "space_group": "P6_3/mmc", "property": "optical response and colour of a metal", "method": {"name": "r²SCAN", "program": "dft", "known_error": "In our tests on 21 metals, its reflectance near 633 nm missed the measured one by 4 percentage points in the median, but by 19 to 28 in copper, TiN and AuAl₂, and in an earlier test by 38 in VN."}, "notes": ["The spectrum is that of independent particles, without local fields or spin–orbit coupling. The free electrons' damping isn't calculated, but taken as 0.1 eV. The transitions between bands are smeared by 0.1 eV, and their lifetimes, which would smooth peaks and dips, are left out.", "A reflectance is a flat surface's at normal incidence, and the colour is that of its mirror reflection in daylight. They and ε are means over polarisations. The film is free-standing and has that mean ε, and the sunlight is AM1.5G. The sphere is far smaller than the wavelength, and a value for a range is a mean over photon energy. The dip is the lowest clear local minimum from 390 to 750 nm, and its place is only rough.", "These are the figures of the magnetic order that is given, and can change much with that order. The plasma energy and colour can be far off if the moments are false.", "The lowest plasmon is taken as the first energy at which ε₁ rises through zero with an ε₂ under 2, or under 5 if that zero is sharp. The strongest peak of energy loss can lie far higher.", "The remaining notes are on the crystal's structure and ground state.", "r²SCAN can give a metal moments that are too large, or that the real one lacks, and can choose the wrong order."], "structure": {"cell": {"a": 6.766, "c": 5.459}, "sites": [["Y", "2c", "1/3", "2/3", 0.25], ["Sc", "6h", 0.8378, 0.6756, 0.25]], "relaxed_in": "r²SCAN", "starting_structure": "a calculated one from the Alexandria database"}, "values": {"unscreened_plasma_energy_of_free_electrons_eV": 2.63, "least_unscreened_plasma_energy_over_polarisations_eV": 2.14, "polarisation_of_plasmon_and_onset": "along c", "lowest_plasmon_eV": 7.52, "interband_onset_eV": null, "reflectance_percent": {"450 nm": 58, "550 nm": 54, "633 nm": 53, "650 nm": 52}, "permittivity_at_633_nm": {"ε1": 0.68, "ε2": 20}, "dip_in_reflectance": {"wavelength_nm": 720, "reflectance_percent": 50}, "interband_ε2": {"0.5 eV": 25, "0.75 eV": 31, "1 eV": 28, "1.25 eV": 25, "1.5 eV": 20, "2 eV": 19, "3 eV": 9.1, "5 eV": 4.7}, "colour_CIELAB": {"L*": 78, "a*": 1, "b*": -4, "C*": 4}, "sunlight_absorbed_by_an_opaque_piece_percent": 45, "daylight_through_a_10_nm_film_percent": 25, "width_of_hyperbolic_range_eV": 0.0, "absorption_of_a_small_sphere_in_water_um2_per_um3": {"400 to 700 nm": 18, "700 to 1350 nm": 6.0}, "mean_interband_ε2_from_800_to_2500_nm": 26}, "ground_state": {"method": "r²SCAN", "program": "dft", "energy_above_hull_meV_per_atom": 23, "magnetic_order": "ferromagnetic"}, "notes_on_the_results": {"notes": ["The free electrons' plasma energy is 2.63 eV (2.1 across c and 3.4 along c). The plasmon is given for light polarised along c, where the crystal conducts best. That polarisation's ε₁ first rises through zero at 0.59 eV, but with an ε₂ of 21 that is too damped to count as a plasmon. The lowest zero that is sharp, or has little loss, is the plasmon at 7.52 eV. By axis, the lowest plasmons are: 7.56 eV (a zero at 0.48 eV is too damped) across c and 7.52 eV (a zero at 0.59 eV is too damped) along c.", "Up to 8 eV, the mean ε₂ of the transitions between bands has a local peak of 4.1 at 6.6 eV. For light polarised along c, the ε₂ of the transitions between bands is already over 1 at 0.3 eV, the lowest energy that is looked at, so no onset is given. A clear window, in which it stays under 1 just above the plasmon, is looked for only where the plasmon lies under 5 eV.", "At 633 nm, by axis, ε is −0.32 + 20i across c and 2.7 + 18i along c. Depending on the polarisation, it reflects 54% across c and 50% along c, a contrast of 5 points by the unrounded values.", "The absorption of a small sphere of it in water has no strong, clear peak between 0.5 and 5 eV, but rises to 104 μm² per μm³ by 5 eV. The sphere's plasmon needs ε₁ near −3.5 and a small ε₂.", "From 1.20 eV to 1.66 eV, ε₁ is negative for one polarisation and positive for another, and that is the widest of several such stretches. But to count as hyperbolic it has to be larger in size than ε₂ in both, and no such range is 0.05 eV wide. Within that stretch it comes nearest at 1.56 eV, where ε is 5.1 + 21i across c and −4.5 + 15i along c."]}, "run_times": {"this_property": ["r²SCAN single point with independent-particle optics (8 atoms, 640 k-points, 150 bands, k·p interpolation between the k-points, spin-polarised): 2.5 min on 4 vCPUs (AMD EPYC)."]}}